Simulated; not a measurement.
{"formula": "Y2TiPt4Ge3", "space_group": "P-4m2", "property": "relaxed structure and formation energy", "method": {"name": "r²SCAN", "program": "dft", "known_error": "On alloys and other crystals with few anions or none in our tests, it missed measured formation enthalpies by 0.05 eV per atom and volumes by 1.5% on average. Its competing phases and elements may have used any of our builds. Put on one zero, their energies agreed within 0.13 meV per atom in nine of ten, but about one magnetic run in fifty ended in another state."}, "notes": ["A learned potential took the relaxation's first steps, and DFT finished it. No distortion of lower symmetry was looked for, except any that an order of spins or orbitals brings, so the crystal may be unstable against one.", "The values with spin–orbit coupling rest on a further run, with no atom moved and the spins started along c. All the others leave it out.", "The hull is built from a list of measured and predicted phases of these elements, in the same method. Most of those were relaxed by a learned potential and then loosely by DFT, which in a few left the potential's cell as it was.", "In our tests the cohesive energies of 22 transition metals missed by 0.4 eV per atom on average, and a compound carries its elements' errors in proportion.", "The states at the Fermi level are averaged over about 0.1 eV.", "A label such as Pt1 counts that element's sites, in the structure's order.", "The formation energy is relative to hcp Y (ferromagnetic in r²SCAN, unlike the real metal; the moments lower that metal by about 40 meV per Y atom), ω-Ti (lower in r²SCAN than its usual form), fcc Pt and diamond Ge.", "Our list of phases has no other structure of this formula, so none was compared."], "caution": "Some of these results are doubtful; see the notes after them.", "values": {"formation_energy_eV_per_atom": -1.016, "energy_above_hull_meV_per_atom": 88, "cohesive_energy_eV_per_atom": 5.74, "band_gap_eV": 0.0, "states_at_fermi_level_per_eV_per_atom": 0.75, "unenhanced_sommerfeld_coefficient_mJ_per_K2_per_mol_of_atoms": 1.77, "density_g_per_cm3": 11.05, "volume_Å3_per_atom": 18.39, "magnetic_order": "ferromagnetic", "kind_of_order_is_decided_in_this_method": false, "net_moment_μB_per_formula_unit": 0.77, "formation_energy_with_spin_orbit_eV_per_atom": -1.006, "band_gap_with_spin_orbit_eV": 0.0, "dimensions_of_bonding": 3, "is_polar": false, "nearest_neighbours_Å": {"Pt–Ge": 2.42, "Ti–Pt": 2.56, "Y–Ge": 3.08}, "neighbours": {"Y": "6 Ge (4 at 3.08 and 2 at 3.55 Å), 8 Pt (4 at 3.20 and 4 at 3.30 Å) and 2 Ti at 3.55 Å [1 more Ge at 4.10 Å]", "Ti": "4 Pt at 2.56 Å, 4 Ge at 2.90 Å and 4 Y at 3.55 Å [distorted cuboctahedron]", "Pt1 and Pt2": "4 Ge at 2.55 Å, 4 Pt at 2.90 Å and 4 Y at 3.30 Å", "Pt3": "3 Ge (1 at 2.42 and 2 at 2.56 Å), 2 Ti at 2.56 Å and 4 Y at 3.20 Å", "Ge1": "4 Pt at 2.56 Å, 4 Ti at 2.90 Å and 4 Y at 3.55 Å [distorted cuboctahedron]", "Ge2": "5 Pt (1 at 2.42 and 4 at 2.55 Å) and 4 Y at 3.08 Å"}, "lowest_mixture_of_other_formulas": [{"formula": "YPt2Ge", "space_group": "Pnma", "share_of_atoms": 0.4, "formation_energy_eV_per_atom": -1.101, "structure_is_by_analogy": true}, {"formula": "TiPtGe", "space_group": "F-43m", "share_of_atoms": 0.3, "formation_energy_eV_per_atom": -0.974, "structure_is_from": "the Materials Project"}, {"formula": "YPtGe", "space_group": "Pmmn", "share_of_atoms": 0.3, "formation_energy_eV_per_atom": -1.237, "structure_is_by_analogy": true}], "energy_above_that_mixture_meV_per_atom": 88}, "structure": {"cell": {"a": 4.098, "c": 10.95}, "sites": [["Y", "2g", 0, 0.5, 0.2643], ["Ti", "1a", 0, 0, 0], ["Pt", "1c", 0.5, 0.5, 0.5], ["Pt", "1d", 0, 0, 0.5], ["Pt", "2g", 0, 0.5, 0.8599], ["Ge", "1b", 0.5, 0.5, 0], ["Ge", "2g", 0, 0.5, 0.6391]], "relaxed_in": "r²SCAN", "before_relaxation": {"source": "a calculated one from the Alexandria database", "space_group": "P-4m2", "cell": {"a": 4.116, "c": 11.072}, "sites": [["Y", "2g", 0, 0.5, 0.2659], ["Ti", "1a", 0, 0, 0], ["Pt", "1c", 0.5, 0.5, 0.5], ["Pt", "1d", 0, 0, 0.5], ["Pt", "2g", 0, 0.5, 0.8598], ["Ge", "1b", 0.5, 0.5, 0], ["Ge", "2g", 0, 0.5, 0.6397]]}}, "notes_on_the_results": {"notes": ["The magnetic order is undecided, since the lowest states are too close to rank with confidence. DFT often gives a metal weak moments that the real one lacks, so this one's may not be real.", "Its states at the Fermi level have no value with spin–orbit coupling, since the ground state and the further runs with it and without it don't all have the same net moment, which may or may not be the coupling's doing.", "Spin–orbit coupling takes its largest spin moment from 0.30 to 0.16 μB."]}, "run_times": {"relaxation_and_ground_state": ["The learned potential PET-MAD, first guess at the structure, which DFT may not use (10 atoms): 11 s on 4 vCPUs (AMD EPYC).", "r²SCAN single point, 6 runs (10 atoms): from 17 s (196 k-points, light settings) to 41 s (256 k-points, spin-polarised, light settings) on 4 vCPUs (AMD EPYC), summing to 2.3 min.", "r²SCAN single point, 8 runs (spin-polarised): from 18 s (20 atoms, 98 k-points, light settings) to 75 s (20 atoms, 108 k-points, light settings) on 16 vCPUs (AMD EPYC), summing to 5.1 min.", "r²SCAN relaxation (10 atoms, 196 k-points, spin-polarised, 5 steps): 18 s on 16 vCPUs (AMD EPYC).", "r²SCAN single point with band energies (10 atoms, 576 k-points, bands at 126 k-points, spin-polarised): 44 s on 16 vCPUs (AMD EPYC).", "r²SCAN single point with density of states (10 atoms, 147 k-points, 1,176-point k-mesh for the density of states, spin-polarised): 20 s on 16 vCPUs (AMD EPYC).", "r²SCAN+SOC single point with density of states (10 atoms, 147 k-points, 1,176-point k-mesh for the density of states): 60 s on 16 vCPUs (AMD EPYC).", "Together these used 2.2 vCPU-hours."]}}